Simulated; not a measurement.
{"formula": "YbCl2", "space_group": "Pbca", "property": "relaxed structure and ground state", "method": {"name": "vdW-DF-cx", "program": "VASP 6.6.1", "in_general": "The crystal is relaxed with density functional theory in VASP, a plane-wave PAW code, using vdW-DF-cx, a nonlocal van der Waals functional, with spin. DFT starts from a learned potential's guess (PET-MAD or PET-OMat) where that lies near the starting structure, and from the starting structure too where the guess goes far. A few collinear magnetic orders are tried wherever a moment survives, and the relaxation keeps the starting symmetry unless such an order lowers it. All this is at 0 K, for perfectly ordered crystals, without zero-point energy, spin–orbit coupling or a Hubbard U. VASP gives the energies, forces and stresses, and our own optimiser moves the atoms and the cell, with the stress corrected for the finite cutoff."}, "caution": "Some of these results are doubtful; see the notes after them.", "values": {"volume_Å3_per_atom": 24.02, "density_g_per_cm3": 5.62, "formation_energy_eV_per_atom": -2.431, "band_gap_eV": 1.04, "least_direct_gap_eV": 1.04, "magnetic_order": "none"}, "structure": {"cell": {"a": 6.571, "b": 12.773, "c": 6.869}, "sites": [["Yb", "8c", 0.2273, 0.1103, 0.0489], ["Cl", "8c", 0.0045, 0.0332, 0.7331], ["Cl", "8c", 0.1593, 0.7027, 0.3919]], "relaxed_in": "vdW-DF-cx", "starting_structure": "a calculated one from the Materials Project", "before_relaxation": {"space_group": "Pbca", "cell": {"a": 6.635, "b": 13.047, "c": 6.851}, "sites": [["Yb", "8c", 0.2323, 0.1123, 0.0446], ["Cl", "8c", 0.0001, 0.0276, 0.7378], ["Cl", "8c", 0.1372, 0.7086, 0.379]]}}, "notes_on_the_results": {"notes": ["Relaxed YbCl₂: space group Pbca, 24 atoms in the primitive cell, 24.02 Å³ per atom, 5.62 g/cm³", "Neighbours: Yb has 7 Cl at 2.72 to 2.84 Å. Cl1 has 4 Yb (1 at 2.80, 1 at 2.82 and 2 at 2.84 Å). Cl2 has 3 Yb (1 at 2.72, 1 at 2.74 and 1 at 2.83 Å).", "DFT ends in this structure both from the starting structure and from a learned potential's guess.", "Formation energy: −2.431 eV per atom, from fcc Yb (space group Fm-3m) and Cl₂ molecules.", "Magnetism: no moments survive from a start with parallel spins.", "Band gap (vdW-DF-cx): 1.04 eV, direct, at Γ. The valence bands are as high at the zone-boundary point k = (0.5, 0, 0), to within 0.01 eV. But vdW-DF-cx puts ytterbium's filled 4f states too high, so the real gap may be much wider. Here k is in the reciprocal axes of the conventional cell."], "on_the_method": {"caveats": ["The valence bands are as high at the zone-boundary point k = (0.5, 0, 0), to within 0.01 eV. But vdW-DF-cx puts ytterbium's filled 4f states too high, so the real gap may be much wider."]}}, "run_times": {"this_calculation": ["VASP, vdW-DF-cx single point, 3 runs (24 atoms): from 2.9 min to 5.2 min (both of those: 8 k-points, spin-polarised, light settings) on 32 vCPUs (AMD EPYC), summing to 13 min.", "The learned potential PET-OMat, finite-difference Hessian to precondition DFT's relaxation, 2 runs (24 atoms): 10 to 12 s each on 4 vCPUs (Intel Xeon).", "VASP, vdW-DF-cx relaxation, 2 runs (24 atoms): 16 min (8 k-points, 7 steps) and 32 min (18 k-points, 10 steps) on 32 vCPUs.", "VASP, vdW-DF-cx single point with band energies (24 atoms, 18 k-points, bands at 70 k-points): 11 min on 32 vCPUs (AMD EPYC).", "Together these used 39 vCPU-hours."]}}